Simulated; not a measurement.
{"formula": "La2AuAl", "space_group": "P2_1/m", "property": "relaxed structure and formation energy", "method": {"name": "r²SCAN", "program": "our DFT code", "known_error": "On alloys and other crystals with few anions or none in our tests, it missed measured formation enthalpies by 0.05 eV per atom and volumes by 1.5% on average. Its competing phases and elements may have used any of our builds. Put on one zero, their energies agreed within 0.13 meV per atom in nine of ten, but about one magnetic run in fifty ended in another state."}, "notes": ["The values with spin–orbit coupling rest on a further run, with no atom moved. All the others leave it out. In our tests on six compounds, our DFT code and VASP differed by 0.01 eV per atom on average in the coupling's effect on the formation energy.", "The hull is built from a list of measured and predicted phases of these elements, in the same method. Most of those were relaxed by a learned potential and then loosely by DFT, which in a few left the potential's cell as it was.", "In our tests the cohesive energies of 22 transition metals missed by 0.4 eV per atom on average, and a compound carries its elements' errors in proportion.", "The states at the Fermi level are averaged over about 0.1 eV.", "A label such as La1 counts that element's sites, in the structure's order.", "The formation energy is relative to double hcp La, fcc Au and fcc Al.", "Our list of phases has no other structure of this formula, so none was compared."], "values": {"formation_energy_eV_per_atom": -0.616, "energy_above_hull_meV_per_atom": 67, "cohesive_energy_eV_per_atom": 4.34, "band_gap_eV": 0.0, "states_at_fermi_level_per_eV_per_atom": 0.66, "unenhanced_sommerfeld_coefficient_mJ_per_K2_per_mol_of_atoms": 1.56, "density_g_per_cm3": 7.29, "volume_Å3_per_atom": 28.58, "magnetic_order": "none", "formation_energy_with_spin_orbit_eV_per_atom": -0.638, "band_gap_with_spin_orbit_eV": 0.0, "states_at_fermi_level_with_spin_orbit_per_eV_per_atom": 0.68, "dimensions_of_bonding": 3, "is_polar": false, "nearest_neighbours_Å": {"Au–Al": 2.57, "La–Au": 2.98, "La–Al": 3.16}, "neighbours": {"La1": "4 Al (1 at 3.16, 1 at 3.22 and 2 at 3.41 Å), 3 Au (1 at 3.23 and 2 at 3.51 Å) and 6 La (2 at 3.72, 2 at 3.92 and 2 at 4.00 Å)", "La2": "4 Au (1 at 2.98, 1 at 3.23 and 2 at 3.41 Å), 3 Al (1 at 3.24 and 2 at 3.45 Å) and 6 La (2 at 3.89, 2 at 3.92 and 2 at 3.97 Å)", "Au": "2 Al at 2.57 Å (123° apart) and 7 La at 2.98 to 3.51 Å", "Al": "2 Au at 2.57 Å (123° apart) and 7 La at 3.16 to 3.45 Å"}, "lowest_mixture_of_other_formulas": [{"formula": "LaAl", "space_group": "Cmcm", "share_of_atoms": 0.5, "formation_energy_eV_per_atom": -0.466, "structure_is_from": "the Materials Project"}, {"formula": "LaAu", "space_group": "Cmcm", "share_of_atoms": 0.5, "formation_energy_eV_per_atom": -0.9, "structure_is_from": "the Materials Project"}], "energy_above_that_mixture_meV_per_atom": 67}, "structure": {"cell": {"a": 5.779, "b": 4.532, "c": 8.87, "beta": 100.17}, "sites": [["La", "2e", 0.2156, 0.25, 0.4318], ["La", "2e", 0.7236, 0.25, 0.9201], ["Au", "2e", 0.1653, 0.25, 0.7893], ["Al", "2e", 0.6676, 0.25, 0.2773]], "relaxed_in": "r²SCAN", "before_relaxation": {"source": "a calculated one from the Alexandria database", "space_group": "P2_1/m", "cell": {"a": 5.854, "b": 4.512, "c": 8.806, "beta": 101.05}, "sites": [["La", "2e", 0.2109, 0.25, 0.4305], ["La", "2e", 0.7209, 0.25, 0.9214], ["Au", "2e", 0.1619, 0.25, 0.7907], ["Al", "2e", 0.6601, 0.25, 0.2813]]}}, "notes_on_the_results": {"notes": ["DFT reaches this structure both by itself and after a learned potential has taken the relaxation's first steps. No distortion of lower symmetry was looked for, except any that an order of spins or orbitals brings, so the crystal may be unstable against one.", "No lower state came from starting with parallel or opposed spins."]}, "run_times": {"relaxation_and_ground_state": ["The learned potential PET-MAD, first guess at the structure, which DFT may not use (8 atoms): 19 s on 4 vCPUs (Intel Xeon).", "Our DFT code, r²SCAN single point, 10 runs (8 atoms): from 17 s (144 k-points, light settings) to 60 s (144 k-points, spin-polarised, light settings) on 4 vCPUs (Intel Xeon), summing to 5.5 min.", "Our DFT code, r²SCAN single point, 5 runs: from 9 s (8 atoms, 432 k-points) to 39 s (16 atoms, 72 k-points, spin-polarised, light settings) on 16 vCPUs, summing to 2.0 min.", "Our DFT code, r²SCAN relaxation, 3 runs (8 atoms): from 13 s (168 k-points, 4 steps) to 2.3 min (180 k-points, spin-polarised, 10 steps) on 16 vCPUs (Intel Xeon), summing to 3.7 min.", "Our DFT code, r²SCAN relaxation (8 atoms, 60 k-points, 5 steps): 13 s on 4 vCPUs (Intel Xeon).", "Our DFT code, r²SCAN single point with band energies (8 atoms, 210 k-points, bands at 296 k-points): 29 s on 16 vCPUs (Intel Xeon).", "Our DFT code, r²SCAN single point with density of states (8 atoms, 80 k-points, 640-point k-mesh for the density of states): 15 s on 16 vCPUs (Intel Xeon).", "Our DFT code, r²SCAN+SOC single point with density of states (8 atoms, 80 k-points, 640-point k-mesh for the density of states): 28 s on 16 vCPUs (Intel Xeon).", "Together these used 2.3 vCPU-hours."]}}